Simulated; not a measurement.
{"film": "amorphous In–Ga–Zn oxide (In:Ga:Zn = 2:1:3)", "defect": "one or two trapped holes", "series": "Trapped holes in amorphous In–Ga–Zn oxide (In:Ga:Zn = 2:1:3), from site to site", "method": "Plane-wave PAW DFT in our DFT code, at the one k-point (¼, ¼, ¼) and at the film's own fixed lattice. r²SCAN found the structures, with the middle of a smooth cutoff at 330 eV in the searches and then at 540 eV. HSE06, DD-PBE0 and HISS are single points at those structures, at 510 eV. DD-PBE0 has 1/ε∞ = 0.26 of exact exchange, by the film's calculated ε∞, and HISS is a double range-separated hybrid. An even number of electrons was relaxed without spin, and then tested for a lower magnetic state in r²SCAN, but not in the hybrids. \"HSE06, relaxed\" is no single point, but has each structure converged again in HSE06. At each charge DFT relaxed starting structures about the site. Where a first round of those gave a form of the wanted sort, with an even number of electrons, a learned potential proposed more. The lowest form of that sort was taken, which needn't be the lowest in the cell. Where hops were searched, it then settled, step by step, into any lower minimum that it reaches with its charge kept, either over less than 0.2 eV or, if that minimum is no hop away, by a way no higher than its lowest hop. The film wasn't annealed about it. No atom comes or goes, and charge 0 is the perfect film. At +2 two O are bonded, as a peroxide. The first starts lay within about 3.5 Å of the chosen O, and were followed wherever they relaxed to. At +1 one hole is trapped, within 4.2 Å of the chosen O, and may lie on other atoms. A single hole counts as trapped if two atoms have at least 0.45 of its spin in r²SCAN, by Hirshfeld's moments. r²SCAN tends to spread a hole, and to distort the film too little about it. It may find none where a hybrid would, and the hybrids' single points may bind one too weakly. That, or a missed form, would make the correlation energy U too low. So a hole was also relaxed in HSE06 directly, with the metals pushed back from one O near the defect, and the spin set there. It began from r²SCAN's lowest minimum, or from the form with no hole, and r²SCAN's starts may include its result. In \"HSE06, relaxed\", levels and comparisons between sites take the lower of the two forms, unless that hole went over 4.2 Å away. Where it's over 0.1 eV the lower, those comparisons leave out the other methods' values that involve this charge, as a film's means always do. They leave out those values in every method where HSE06's hole didn't stay at the defect, and r²SCAN's lies over 0.2 eV above one that spread or went elsewhere. A formation energy has the Fermi level at the same method's conduction edge and has Kumagai and Oba's correction for a charge's images. A level (q/q′) is the Fermi level at which those charges' lowest forms tie. Unless they say otherwise, levels are counted from the same method's conduction edge in the perfect cell, with its atoms at rest, so a positive one is in the band. The valence edge is that cell's highest filled level, and a level under it means that the holes would rather be in the band. Two charges' forms may lie at different places, and what is calculated from both then includes the energy of that move. The edges are from a 2×2×2 mesh through Γ. Electrons that spread over more than a quarter of the atoms are the band's, and give no value. Atoms' charges and spins, lengths and harmonic wavenumbers are r²SCAN's, the last with all but the defect's own atoms held. A free energy adds the ideal gases, those atoms' modes and an O₂'s spin states, less the chosen O's three modes for each O of the film that those atoms include or replace, and no other change in the film's vibrations or edges. To see whether the glass itself had relaxed, each of r²SCAN's forms was undone and relaxed, which can miss a gain. A form one hop away wasn't, and may include one. It's the end of a hop that was recorded, and others may end lower. In, Ga and Zn count as bonded to O, F or N within 2.65, 2.35 and 2.5 Å, and to Cl within 0.35 more. Two anions are bonded within 2.1 Å, or 2.3 with Cl. A metal's count of O leaves out an added O₂. Its bond to O is broken or made if it passes that length by 0.15 Å on both sides. Coordinates are in Å from the middle of the defect's anions, or from the O that has most of a lone hole, as are a form's distances to the chosen site and to other forms. The film's change leaves out any atom that is added or taken out, with its bonds.", "film's_making": "The film is modelled by 7 cubic, periodic and stoichiometric cells of 162 atoms, with no surface and no hydrogen of their own. A learned potential cooled each from a melt, at 10 K/ps from 1,900 to 700 K, at no pressure. 3 more of this film's cells were dropped for beginning to crystallise. r²SCAN relaxed the cells to zero pressure, though a cube keeps a shear stress of about 1 GPa, and aged them: it put a vacancy (neutral, and +2) or a proton at each O, or a hydride beside each metal atom, relaxed, undid that and relaxed again, and kept any form that was over 0.04 eV lower with no O–O or metal–metal bond. A wider search can still find lower ones. A sputtered or ALD film isn't made so, and its structure may differ.", "known_errors": "At 30 sites of ten such defects in three compositions, r²SCAN's search was repeated with up to twice the starts and other random shakes. Of their 55 forms, 51 kept their energy within 0.05 eV. The other four differed by 0.3 to 0.5 eV (20 to 35% of r²SCAN's mean gap), two each way, so a search can miss a lower form. In cells four times as large, relaxed again in r²SCAN at the lower cutoff and with no new search, 55 formation energies moved by 0.13 eV, and 39 levels by 0.12 (root mean squares; both about 9% of that gap). Those of charged added O, of two holes and of two trapped electrons moved by up to 0.5. One lone hole spread further there. At the same structures, 16 r²SCAN levels differed in VASP by 0.04 eV, and 47 formation energies by 0.08 (root mean squares; 3 and 6% of that gap). From each method's conduction edge, 27 two-electron levels of added O, and of N, F or Cl in an O's place, lay on average 0.60 eV higher in r²SCAN than in the RPA with G₀W₀'s edge, and 0.42 higher in HSE06 (20 and 14% of G₀W₀'s gap). DD-PBE0's and HISS's differed from the RPA's by 2 and 4% of it (root mean squares).", "lab_check": "No energy or level of this defect in an amorphous film was compared with a measurement, so those and their trends with composition are unchecked. We found no sound measured energy of a peroxide of In, Ga or Zn. In crystals, the enthalpies of making Li₂O₂, SrO₂ and BaO₂ from their metals' oxides and O₂ were compared with measured ones, at 298 K and with r²SCAN's harmonic modes. HSE06's were too high by 0.29 eV for each added O (a root mean square; 49% of their size), which misses our bar of 0.2 eV, DD-PBE0's by 49%, HISS's by 41% and r²SCAN's by 27%. HSE06's changes between metals were off by 17% of the measured changes, within our bar of 50%. In crystalline β-Ga₂O₃ a spin resonance is put down to a hole that traps itself on one O, though that is disputed. r²SCAN's search found none there, which is a miss. HSE06's direct relaxation was added after that, and so doesn't count, but traps one, with its level 0.14 eV (3% of the gap) over the valence edge. HSE06's gap of amorphous InGaZnO₄ is 21% under measured ones, and DD-PBE0's and HISS's are 8 to 9% over.", "cell": {"atoms": "In24 Ga12 Zn36 O90", "side_Å": 12.56, "film's_density_g/cm³": 6.06}, "site": "cell 6, site 128, an O that was chosen for having the largest share of its cell's highest filled level in r²SCAN", "that_O_in_the_perfect_film": {"its_metals_(and_how_many_O_each_has)": "Zn at 1.88 Å (5 O), Zn at 1.91 Å (4 O), Zn at 1.93 Å (4 O), Zn at 1.99 Å (4 O)", "Bader_charge_e": -1.26, "electron's_potential_energy_over_the_mean_at_O_eV": 0.36, "atoms_within_3.5_Å_of_it_xyz": "O 0.00 0.00 0.00; Zn -1.21 -1.38 0.44; Zn -0.04 1.70 0.86; Zn 1.86 -0.44 0.25; Zn 0.20 0.27 -1.97; O 1.93 -0.87 -1.65; O -0.01 2.59 -0.93; O 0.57 -2.86 0.17; O 2.52 1.44 0.39; O -2.94 -0.35 -0.52; O -0.88 -1.32 -2.58; O -1.93 1.83 1.58; O -1.37 -1.33 2.50; In 0.69 -2.64 -1.98"}, "cell's_gap_eV": {"r²SCAN": 1.0, "HSE06": 2.11, "DD-PBE0": 2.89, "HISS": 3.0, "HSE06, relaxed": 2.18}, "calculated_static_permittivity_in_the_correction": 14.4, "charges": [{"charge": "+2", "starting_structures": "47, of which 4 shared their charge with a band, or had no bond to hold it", "it_is": "a peroxide ion", "bonds": ["O–O at 1.513 Å"], "its_anions": [{"atom": "O", "its_metals_(and_how_many_O_each_has)": "Zn at 2.00 Å (4 O), Zn at 2.07 Å (5 O), Zn at 2.09 Å (5 O)", "Bader_charge_e": -0.73}, {"atom": "O", "its_metals_(and_how_many_O_each_has)": "Zn at 2.13 Å (4 O), In at 2.27 Å (6 O)", "Bader_charge_e": -0.67}], "from_the_chosen_site_Å": 1.89, "film's_change": {"furthest_move": "O by 1.15 Å", "move_over_0.5_Å": "1 O and 1 Zn", "bonds_broken": "1 Ga–O and 2 Zn–O", "bonds_made": "2 Zn–O"}, "atoms_within_3.5_Å_xyz": "O 0.41 0.29 -0.56; O -0.41 -0.29 0.56; Zn -0.66 -0.62 -1.99; Zn 0.76 2.34 -0.58; Zn -1.08 -2.31 0.45; In -1.64 1.31 1.59; Zn 2.41 0.04 -1.12; O -1.16 2.65 0.02; O 1.51 -2.08 -1.42; O 1.75 -0.03 2.39; O -1.77 -2.08 -1.40; O -2.31 0.48 -2.18; Ga 0.30 -0.63 3.30; O 0.08 2.18 2.64; O -1.49 -0.16 3.14", "its_own_atoms'_wavenumbers_cm⁻¹": [766, 467, 386, 350, 267, 235], "formation_energy_eV": {"r²SCAN": 2.29, "HSE06": 2.64, "DD-PBE0": 3.34, "HISS": 3.63, "HSE06, relaxed": 2.68}, "of_which_the_images'_correction_in_r²SCAN_eV": 0.42}, {"charge": "+1", "starting_structures": "12, of which 12 spread the hole over many atoms", "no_form_in_r²SCAN": "r²SCAN found none here.", "the_hole_as_it_relaxed_in_HSE06_directly,_with_that_method's_lengths_and_spins": {"atoms_with_at_least_0.1_of_the_hole's_spin": [{"atom": "O", "its_metals_(and_how_many_O_each_has)": "Zn at 2.03 Å (4 O), Zn at 2.18 Å (6 O), In at 2.27 Å (6 O)", "spin": 0.86}], "from_the_chosen_site_Å": 2.97, "from_the_other_charges'_forms_Å": {"+2": 1.1}, "film's_change": {"furthest_move": "Zn by 0.45 Å", "bonds_broken": "1 Ga–O"}, "formation_energy_eV": {"HSE06, relaxed": 1.58}}}], "levels_from_the_conduction_edge_eV": {"(+2/0)": {"r²SCAN": -1.15, "HSE06": -1.32, "DD-PBE0": -1.67, "HISS": -1.82, "HSE06, relaxed": -1.34}, "(+2/+1)": {"HSE06, relaxed": -1.09}, "(+1/0)": {"HSE06, relaxed": -1.58}}, "those_levels_over_the_valence_edge_eV": {"(+2/0)": {"r²SCAN": -0.14, "HSE06": 0.79, "DD-PBE0": 1.22, "HISS": 1.18, "HSE06, relaxed": 0.84}, "(+2/+1)": {"HSE06, relaxed": 1.08}, "(+1/0)": {"HSE06, relaxed": 0.59}}, "correlation_energy_U,_the_second_electron's_level_less_the_first's_eV": {"HSE06, relaxed": -0.49}, "notes": ["In r²SCAN the level (+2/0) is under the valence edge, so that charge's holes would rather be in the band."], "note_on_the_runs": "A run of rough relaxations has up to four, with the time of all and the steps of the longest.", "run_times": ["rough r²SCAN relaxations of a search, in our DFT code, 25 runs (162 atoms): 161 to 1,822 s each on 4 vCPUs (AMD EPYC, Intel Xeon).", "relaxations with a learned potential, and not DFT (162 atoms): 6 s on one shared H100.", "r²SCAN relaxation and single point, in our DFT code, 2 runs (162 atoms): 141 to 147 s each on 8 vCPUs (AMD EPYC).", "single points in HSE06, DD-PBE0, HISS, with the search for lower states, in our DFT code (162 atoms): 41 s on one H100.", "HSE06 relaxation and single point, in our DFT code, 2 runs (162 atoms): 21 to 63 s each on one H100.", "r²SCAN force constants by finite differences, in our DFT code, 2 runs (162 atoms): 190 to 622 s each on 8 vCPUs (AMD EPYC, Intel Xeon).", "rough r²SCAN relaxations of a search, in our DFT code (162 atoms): 36 s on 8 vCPUs (AMD EPYC).", "single points in HSE06, DD-PBE0, HISS, with the search for lower states, in our DFT code (162 atoms): 43 s on one H200.", "HSE06 relaxation and single point, in our DFT code (162 atoms): 19 s on one H200.", "single points in r²SCAN, HSE06, DD-PBE0, HISS, with the search for lower states, in our DFT code (162 atoms): 98 s on one H200.", "single points in HSE06, with the search for lower states, in our DFT code (162 atoms): 36 s on one H200."]}